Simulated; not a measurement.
{"formula": "LaFeGe3", "space_group": "I4mm", "property": "surface energy and work function", "of": {"face": "(0 0 1)", "terminations": ["2 Ge, with Fe at 0.89 Å beneath it as cut", "Ge, with La at 0.63 Å beneath it as cut"]}, "method": {"name": "r²SCAN on a slab", "program": "dft", "known_error": "In our r²SCAN tests on four faces of Fe and Ni, work functions were 0.25 to 1.0 eV too low, and Fe's mean surface energy matched measurement; other magnets' are untested."}, "notes": ["Those differ slightly, which adds to the error of any difference between the runs, and can by itself fail a check.", "The slab was started in the crystal's magnetic order, and no other was tried at the face.", "The surface stress is rough: in our test on one face of a metal, it went from 0.8 to 1.9 N/m with the mesh and the thickness.", "The moments are sizes, for each element's outermost atoms, however deep those lie. Each is within a sphere whose radius is about 0.4 of its atom's shortest bond, so a change in that bond at the face changes the value by that alone.", "The cut breaks 20.6 Ge–Ge (2.82 Å), 20.6 La–Ge (3.24 Å) and 5.2 La–Fe (3.27 Å) bonds per nm², for the two new faces together.", "The slab's two sides differ, so its energy and stress are their means, and any pair of numbers is in the order of the terminations.", "The slab is bare and stoichiometric. A learned potential (PET-OMat) chose its cut and starting positions, from which r²SCAN relaxed it, with its middle held. A reconstruction may have been missed, and no other thickness was tried.", "The remaining notes are on the crystal's structure and ground state.", "r²SCAN puts the magnetic metals Cr, Fe and Co too low in energy beside many of their compounds, so one that has been made can seem unstable, most of all where that element is among its competing phases.", "r²SCAN can give a metal moments that are too large, or that the real one lacks, and can choose the wrong order."], "values": {"mean_surface_energy_J_per_m2": 1.11, "work_function_eV": [4.24, 4.34], "mean_tensile_surface_stress_averaged_over_directions_N_per_m": 1.3, "outer_atoms_move_out_from_slab_middle_A": [{"Ge": -0.17}, {"Ge": 0.01}], "moment_within_spheres_of_topmost_atoms_μB": [{"Fe": 1.49}, {"Fe": 1.77}], "their_moment_within_spheres_in_the_crystal_μB": [{"Fe": 1.71}, {"Fe": 1.71}]}, "structure": {"cell": {"a": 4.404, "c": 9.913}, "sites": [["La", "2a", 0, 0, 0], ["Fe", "2a", 0, 0, 0.33], ["Ge", "2a", 0, 0, 0.5633], ["Ge", "4b", 0, 0.5, 0.2404]], "relaxed_in": "r²SCAN", "starting_structure": "a measured one from the Crystallography Open Database", "slab": {"atoms": 15, "thickness_A": 14.9, "surface_cell": {"a": 4.4, "b": 4.4, "gamma": 90.0}}}, "ground_state": {"method": "r²SCAN", "program": "dft", "energy_above_hull_meV_per_atom": 32, "magnetic_order": "ferromagnetic"}, "run_times": {"this_property": ["The learned potential PET-OMat, first guess at the structure, which DFT may not use (5 atoms): 6 s on 4 vCPUs (AMD EPYC).", "The learned potential PET-OMat, screening and relaxations of candidate slabs, 3 runs (at most 96 atoms): from 28 s (1 face) to 2.0 min (12 faces) on 16 vCPUs (AMD EPYC), summing to 3.1 min.", "r²SCAN relaxation in a fixed cell, 3 runs (spin-polarised, cell with vacuum): from 31 s (15 atoms, 81 k-points, 4 steps) to 4.7 min (30 atoms, 35 k-points, 6 steps) on 16 vCPUs (AMD EPYC), summing to 7.7 min.", "r²SCAN single point, 8 runs (spin-polarised): from 32 s (15 atoms, 169 k-points, cell with vacuum) to 6.2 min (30 atoms, 70 k-points, cell with vacuum) on 16 vCPUs (AMD EPYC), summing to 18 min.", "r²SCAN relaxation in a fixed cell (15 atoms, 81 k-points, spin-polarised, cell with vacuum, 5 steps): 6.0 min on 16 vCPUs (AMD EPYC).", "Together these used 9.3 vCPU-hours.", "These runs were for 4 cuts of its faces together."]}}